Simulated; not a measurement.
{"formula": "MgO2", "space_group": "Pa-3", "property": "surface energy and band edges", "of": {"face": "(1 1 0)", "termination": "O, with Mg2O2 at 1.10 Å beneath it as cut"}, "method": {"name": "r²SCAN on a slab, with HSE06 for the band edges that are marked so", "program": "dft", "known_error": "In our tests on ten faces, ionisation energies were on average 0.4 eV off in HSE06 and 0.8 in r²SCAN, and up to 1.1 and 1.7 too low (MgO), and seven faces' affinities 0.3 and 0.4 eV off on average, and up to 0.9 and 1.2; the surface energy is untested."}, "notes": ["The band edges are the crystal's own, and leave out the face's states in the gap.", "The cut isn't flat, but goes round some atoms.", "The cut breaks 18.2 Mg–O (2.08 Å) and 6.1 O–O (1.49 Å) bonds per nm², for the two new faces together.", "The slab is bare and stoichiometric. A learned potential (PET-OMat) chose its cut and starting positions, from which r²SCAN relaxed it, with its middle held. A reconstruction may have been missed.", "The remaining notes are on the crystal's structure and ground state.", "The gap in r²SCAN is typically 20 to 30% too narrow, by our tests."], "caution": "Some of these results are doubtful; see the notes after them.", "structure": {"cell": {"a": 4.834}, "sites": [["Mg", "4a", 0, 0, 0], ["O", "8c", 0.4112, 0.4112, 0.4112]], "relaxed_in": "r²SCAN", "starting_structure": "a calculated one from the Materials Project", "slab": {"atoms": 60, "thickness_A": 17.1, "surface_cell": {"a": 4.83, "b": 6.84, "gamma": 90.0}}}, "values": {"surface_energy_J_per_m2": 2.0, "ionisation_energy_eV": 6.39, "electron_affinity_eV": 1.7, "ionisation_energy_hse06_eV": 7.25, "electron_affinity_hse06_eV": 0.9, "gap_at_face_eV": 3.3, "filled_surface_states_above_valence_top_eV": 0.39, "empty_surface_states_below_conduction_bottom_eV": 1.0, "tensile_surface_stress_averaged_over_directions_N_per_m": 1.2, "outer_atoms_move_out_from_slab_middle_A": {"O": -0.28}}, "ground_state": {"method": "r²SCAN", "program": "dft", "energy_above_hull_meV_per_atom": 121, "magnetic_order": "none"}, "notes_on_the_results": {"notes": ["Relaxing forms new O–O bonds of 1.48 Å in place of severed ones.", "It moves O atoms by up to 1.4 Å, so the values are of a face that has rearranged, and may no longer end as it was cut.", "Those states suggest that broken O–O bonds are left dangling, and a face that rebonds can have a far lower energy and other band edges.", "Another cut of this face gives 2.0 J/m²."]}, "run_times": {"this_property": ["The learned potential PET-OMat, first guess at the structure, which DFT may not use (12 atoms): 10 s on 4 vCPUs (AMD EPYC).", "The learned potential PET-OMat, screening and relaxations of candidate slabs, 3 runs (at most 128 atoms): from 71 s (1 face) to 3.5 min (9 faces) on 16 vCPUs, summing to 6.8 min.", "r²SCAN relaxation in a fixed cell, 8 runs (cell with vacuum): from 27 s (36 atoms, 16 k-points, 4 steps) to 8.0 min (96 atoms, 8 k-points, 5 steps) on 16 vCPUs (AMD EPYC), summing to 17 min.", "r²SCAN single point, 9 runs: from 3 s (12 atoms, 120 k-points) to 30 s (36 atoms, 9 k-points, cell with vacuum) on 4 vCPUs (AMD EPYC), summing to 2.4 min.", "r²SCAN single point, 7 runs (cell with vacuum): from 23 s (60 atoms, 15 k-points) to 71 s (96 atoms, 10 k-points) on 16 vCPUs, summing to 4.5 min.", "r²SCAN single point with band energies, 4 runs (cell with vacuum): from 73 s (60 atoms, 25 k-points, bands at 28 k-points) to 4.2 min (96 atoms, 10 k-points, bands at 18 k-points) on 16 vCPUs (AMD EPYC), summing to 8.1 min.", "r²SCAN single point with band energies (12 atoms, 54 k-points, bands at 1 k-point): 1 s on 4 vCPUs (AMD EPYC).", "HSE06 single point with band energies (12 atoms, 54 k-points, bands at 2 k-points): 13 s on 16 vCPUs (AMD EPYC).", "HSE06 single point, 4 runs (cell with vacuum): from 66 s (36 atoms, 9 k-points) to 7.1 min (60 atoms, 6 k-points) on 16 vCPUs (AMD EPYC), summing to 11 min.", "Together these used 13 vCPU-hours.", "These runs were for 4 cuts of its faces together."]}}